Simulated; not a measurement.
{"material": "amorphous Al₂Zn₂O₅ on monolayer MoS₂", "family": "amorphous insulators on monolayer channels", "design": {"channel": "MoS2", "host": "Zn", "guest": "Al", "share": 0.5, "nitrogen": 0}, "what": "band alignment of amorphous Al₂Zn₂O₅ and monolayer MoS₂, as the mean of 16 stacks", "method": "A stack is periodic, with one perfect trigonal prismatic sheet of 12 formula units between the two faces of a film of the insulator. The film was melted and quenched alone by the learned potential PET-MAD, with every mass set to 25 u, and four hydrogens on each face, which extra anions balance (two H₂O in an oxide). Restraints kept it within 21 Å, the anions apart, and each hydrogen on an anion near its face. That potential, with D3's dispersion, laid the sheet on the film and set the stack's height. Then r²SCAN+rVV10 relaxed its atoms for up to about eight steps at Γ, and r²SCAN at one other k-point lined up the sheet and the film's middle by the potentials at their atoms. The insulator's edges are medians over 6 cells of the glass alone, which PET-MAD quenched and r²SCAN relaxed. They are from PBE0 with 1/ε∞ of exact exchange, in one snapshot of PET-MAD's zero-point and 300 K vibrations. The sheet is cut from the 2H crystal, as r²SCAN+rVV10 relaxes that. Its edges are the free sheet's in HSE06, each moved as spin–orbit coupling moves r²SCAN's. The code is our DFT code, but for the crystal, the spin–orbit shifts and the glass's ε∞, which are VASP's. The optical permittivity is from r²SCAN in VASP.", "check_against_measurements": {"summary": "This method failed its check, against 20 barriers for holes by photoemission on MoS₂ and WS₂ of one or more layers. A change of insulator was 1.31 eV off (root mean square), where 0.5 was allowed and predicting no change gives 1.28. The values were 1.0 eV off, and the worst, one each of TiO₂ and ZnO, 2.5 eV. Three changes of channel on silica were 0.95 eV off, against 0.57. Six conduction edges by internal photoemission were from 0.4 eV too low to 1.4 eV too high. These figures are from before hydrogen was tethered to the anions in the melt. The channel's gap, which the barrier for electrons subtracts, is unchecked, as are the density, the permittivity and the bonds.", "properties": {}}, "caveats": ["The barriers rest on the dipoles of the film's faces, which the potential and the assumed amount of hydrogen set, and the standard errors leave that out. The potential feels no long-range field, and nothing keeps a film unpolarised. So a stack's barriers are for the film's middle, between faces whose own can differ by 2 eV. An insulator that is grown on a sheet may meet it quite differently, and its screening of the sheet's gap isn't included.", "A stack has a gap if r²SCAN gives it over 0.3 eV at its one k-point. The others are averaged in, and the mean is unsound if they are the majority.", "By our own rule, a cell is partly crystallised if its cations' strongest Bragg peak is over half a perfect crystal's. Glassy ones have 0.15 to 0.4 of it, and some lie between.", "The hybrid's gaps of these glasses can miss those of real films by about 2 eV either way. Silica's is 9.9 eV against a measured 8.9 (Afanas'ev and Stesmans, 2000).", "The quick quench leaves defects in some films, such as molecules of water, or silicon with under four anions."], "against_photoemission": "This very pair wasn't compared. In the check's Al₂O₃ on monolayer MoS₂, the insulator's conduction edge over the channel's valence edge is 0.31 eV above one group's measured value, and the barrier for holes is 0.61 eV below one group's measured value. In the check's Al₂O₃ on multilayer MoS₂, the barrier for holes is within 0.1 eV of the median of 2 series of measurements (whose values span 0.0 eV). In the check's Al₀.₅₇Hf₀.₄₃O₁.₇₂ on multilayer MoS₂, the barrier for holes is 0.18 eV below one group's measured value. In the check's Al₀.₇₁Hf₀.₂₉O₁.₆₅ on multilayer MoS₂, the barrier for holes is 0.25 eV below one group's measured value. In the check's ZnO on multilayer MoS₂, the barrier for holes is 2.50 eV below one group's measured value. This design may miss by another amount.", "percent_of_stacks_with_a_gap": 100.0, "channel_gap_ev": 2.088, "values": {"electron_barrier_ev": 1.487, "hole_barrier_ev": 1.724, "insulator_gap_ev": 5.299, "density_g_cm3": 3.774, "optical_permittivity": 2.977}, "standard_errors_of_sampling": {"electron_barrier_ev": 0.073, "hole_barrier_ev": 0.089, "insulator_gap_ev": 0.1, "density_g_cm3": 0.022, "optical_permittivity": 0.02}, "standard_deviation_between_stacks_ev": 0.235, "with_the_glass_edges_from": {"r2scan": {"electron_barrier_ev": 0.615, "hole_barrier_ev": 0.005}, "hse06": {"electron_barrier_ev": 0.968, "hole_barrier_ev": 0.878}, "dielectric_dependent_pbe0_at_rest": {"electron_barrier_ev": 1.584, "hole_barrier_ev": 1.849}}, "partly_crystallised_but_counted_with_the_rest": {"stacks": "0 of 16", "cells_of_the_glass": "0 of 6"}, "estimate_for_four_sheets": {"how": "No such stack was calculated. Four free sheets' edges are placed by the potentials at their outermost sheet's atoms, in the monolayer's line-up. They are from a 6×6 k-mesh, which can widen the gap by about 0.1 eV.", "electron_barrier_ev": 1.495, "hole_barrier_ev": 2.264, "channel_gap_ev": 1.541}, "definitions": "The barrier for holes is the channel's valence edge less the insulator's, and that for electrons is the insulator's conduction edge less the channel's. By our own rule, the glass's valence edge passes over one filled level for every 20 anions, which in oxides usually puts it 0.2 to 0.7 eV under the highest, and with nitrogen can put it further. Its conduction edge passes over up to as many empty levels that are spread over fewer than ten atoms.", "run_times": ["r²SCAN and HSE06 on the channel in our DFT code, 2 runs (3 to 12 atoms): 8 to 30 s each on 16 vCPUs (AMD EPYC, Intel Xeon).", "melt, quench and vibrations of the glass with PET-MAD, 6 runs (135 atoms): 1,698 to 4,208 s each on 4 vCPUs (AMD EPYC, Intel Xeon).", "r²SCAN relaxation of the glass in our DFT code, 6 runs (135 atoms): 118 to 865 s each on 16 vCPUs (AMD EPYC, Intel Xeon).", "levels of the glass in our DFT code, once with HSE06 and twice with dielectric-dependent PBE0, 6 runs (135 atoms): 339 to 530 s each on 16 vCPUs (AMD EPYC).", "melt and quench of the film with PET-MAD, 16 runs (156 atoms): 2,722 to 3,542 s each on 4 vCPUs (AMD EPYC).", "relaxation of the sheet on the film with PET-MAD and D3, 16 runs (192 atoms): 444 to 958 s each on 4 vCPUs (AMD EPYC).", "r²SCAN+rVV10 relaxation of the stack in our DFT code, 16 runs (192 atoms): 67 to 152 s each on 16 vCPUs (AMD EPYC, Intel Xeon)."]}